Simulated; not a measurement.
{"formula": "Y3ZrSb4", "space_group": "P2/c", "property": "electric field gradients and quadrupole couplings", "method": {"name": "r²SCAN+rVV10", "program": "dft", "known_error": "In our tests on 74 crystals, 83 quadrupole couplings of various elements lay typically 10% from the measured ones, and within 25% four times in five, though small ones can be far off."}, "notes": ["The gradients are for atoms at rest. Vzz is the tensor's principal value of largest size. A coupling is the size of eQVzz/h, for the isotope's tabulated quadrupole moment Q (Stone, IAEA, INDC(NDS)-0833, 2021). A site's number counts its element's sites in the structure's order.", "Spin–orbit coupling is left out, which can move the gradients at and beside Sb. In our tests it moved some heavy elements' by next to nothing, and Bi's in Bi₂Se₃ by over half."], "caution": "Some of these results are doubtful; see the notes after them.", "values": {"sites": {"Y1": {"Vzz_1e21_V_per_m2": 2.56, "asymmetry": 0.46}, "Y2": {"Vzz_1e21_V_per_m2": -2.46, "asymmetry": 0.03}, "Y3": {"Vzz_1e21_V_per_m2": -0.76, "asymmetry": 0.82}, "Zr": {"Vzz_1e21_V_per_m2": 0.77, "asymmetry": 0.09, "isotope": "91Zr", "quadrupole_coupling_size_MHz": 3.29, "highest_NQR_line_MHz": 0.987}, "Sb1": {"Vzz_1e21_V_per_m2": 3.91, "asymmetry": 0.08, "Vzz_axis": "along its bonds to Y and Zr", "isotope": "121Sb", "quadrupole_coupling_size_MHz": 51.4, "highest_NQR_line_MHz": 15.4}, "Sb2": {"Vzz_1e21_V_per_m2": -3.71, "asymmetry": 0.26, "Vzz_axis": "towards a neighbouring Y", "isotope": "121Sb", "quadrupole_coupling_size_MHz": 48.7, "highest_NQR_line_MHz": 14.4}}}, "structure": {"cell": {"a": 7.458, "b": 8.597, "c": 7.434, "beta": 109.53}, "sites": [["Y", "2e", 0, 0.1247, 0.25], ["Y", "2e", 0, 0.6253, 0.25], ["Y", "2f", 0.5, 0.3747, 0.25], ["Zr", "2f", 0.5, 0.8761, 0.25], ["Sb", "4g", 0.2553, 0.3691, 0.5056], ["Sb", "4g", 0.2601, 0.1197, 0.9997]], "relaxed_in": "r²SCAN+rVV10", "starting_structure": "a calculated one from the Alexandria database"}, "ground_state": {"method": "r²SCAN+rVV10", "program": "dft", "energy_above_hull_meV_per_atom": 36, "magnetic_order": "none"}, "notes_on_the_results": {"notes": ["By Löwdin's projections, Sb1's p orbital along the axis of Vzz holds 1.30 electrons, and the two across it 1.33 each on average; Sb2's p orbital along the axis of Vzz holds 1.33 electrons, and the two across it 1.30 each on average. These counts move charge from anions to cations, so they compare only between sites with like neighbours, and to about 0.03 electron. In our tests an imbalance of under 0.2 electron followed the gradient poorly.", "At Y1, Y2, Y3 and Zr, a coarser mesh of k-points may change the gradient by up to a quarter, or by 0.04 × 10²¹ V/m² where it is small.", "Where the asymmetry is near 1, Vzz's sign and axis say little."]}, "run_times": {"this_property": ["r²SCAN+rVV10 single point with electric field gradients, 2 runs (16 atoms): 28 s (192 k-points) and 33 s (432 k-points) on 16 vCPUs (Intel Xeon).", "r²SCAN+rVV10 single point (16 atoms, 192 k-points): 58 s on 16 vCPUs (Intel Xeon).", "Together these used 32 vCPU-minutes."]}}